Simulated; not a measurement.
{"formula": "RbAlVF6", "space_group": "Imma", "property": "lattice thermal conductivity", "of": {"temperature_K": 300}, "method": {"name": "harmonic phonons by finite displacements in r²SCAN+U", "program": "Our DFT code for the forces and phonopy 4.13 for the interpolation, with our own scripts for the force constants and sums", "known_error": "In our tests of r²SCAN, 11 of 136 crystals with a measured structure had an imaginary mode, and in 7 crystals whose lowest mode was at 20i to 73i cm⁻¹, VASP's lay within 9 cm⁻¹ of it."}, "notes": ["Wavevectors q are in the reciprocal axes of the conventional cell.", "The remaining notes are on the crystal's structure and ground state.", "In our tests on five chlorides and bromides, the gap in r²SCAN with a U was up to 1.5 eV too narrow. We have tested no fluoride, whose gap may be several eV too narrow.", "r²SCAN+U can choose the wrong magnetic order, or give one to a crystal that really has none."], "caution": "Some of these results are doubtful; see the notes after them.", "values": {"conductivity_W_per_m_K": null}, "structure": {"cell": {"a": 7.102, "b": 7.259, "c": 9.996}, "sites": [["Rb", "4e", 0, 0.25, 0.6143], ["Al", "4c", 0.25, 0.25, 0.25], ["V", "4a", 0, 0, 0], ["F", "4e", 0, 0.25, 0.2835], ["F", "4e", 0, 0.25, 0.9021], ["F", "16j", 0.2237, 0.075, 0.1249]], "relaxed_in": "r²SCAN+U (U = 1 eV on V)", "starting_structure": "a calculated one from the Alexandria database"}, "ground_state": {"method": "r²SCAN+U", "program": "our DFT code", "energy_above_hull_meV_per_atom": 0, "magnetic_order": "antiferromagnetic"}, "notes_on_the_results": {"notes": ["No conductivity was calculated, since the Boltzmann equation needs every phonon to be real.", "There are imaginary modes at 1 of the 5 wavevectors that were calculated. The lowest calculated mode is 31i cm⁻¹ at the zone-boundary point q = (0, 0, 1). It has 80% of its kinetic energy on F and 18% on V. F moves furthest. So the crystal would distort at 0 K, unless zero-point motion prevents it. Heat can make such a structure stable, which harmonic phonons can't show."]}, "run_times": {"this_property": ["Our DFT code, r²SCAN+U single point, 77 runs (spin-polarised): from 21 s (18 atoms, 4×4×4 k-mesh) to 88 s (36 atoms, 32 k-points) on 16 vCPUs, summing to 66 min.", "Our DFT code, PBEsol+U single point (18 atoms, 48 k-points, spin-polarised): 27 s on 4 vCPUs (Intel Xeon).", "Our DFT code, PBEsol+U single point (18 atoms, 144 k-points, spin-polarised): 17 s on 16 vCPUs (Intel Xeon).", "Our DFT code, PBEsol+U relaxation (18 atoms, 48 k-points, spin-polarised, 6 steps): 11 s on 16 vCPUs (Intel Xeon).", "Our DFT code, PBEsol+U single point with band energies, 2 runs (18 atoms, 144 k-points, spin-polarised): 31 s (bands at 30 k-points) and 41 s (bands at 79 k-points) on 16 vCPUs (Intel Xeon).", "Our DFT code, PBEsol+U DFPT permittivity and Born charges with their ground state (18 atoms, 4×4×4 k-mesh, further k-points of its own for the field's response, spin-polarised): 93 s on 16 vCPUs (Intel Xeon).", "phonopy, phonon spectrum and thermal properties from given force constants (18 atoms): 14 s on 4 vCPUs (Intel Xeon).", "phonopy, phonon density of states from given force constants (18 atoms): 5 s on 4 vCPUs (Intel Xeon).", "Together these used 18 vCPU-hours."]}}